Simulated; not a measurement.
{"formula": "SnTaV3O12", "space_group": "R3c", "property": "spin–orbit splittings at the band edges", "method": {"name": "r²SCAN with spin–orbit coupling", "program": "dft", "known_error": "In our tests on 11 semiconductors with no atom heavier than tellurium, r²SCAN's split-off energies were typically 5% under the measured ones (in Carrier and Wei, arXiv:cond-mat/0403409), while its gaps are usually too narrow, and its spin splittings have had only one test against measurement (Sakano et al., arXiv:1205.3005)."}, "notes": ["The bands, and so the gap, were made self-consistent with spin–orbit coupling, with no atom moved.", "Coordinates of k are in the reciprocal axes of the conventional cell.", "The remaining notes are on the crystal's structure and ground state.", "In our tests on thirteen oxides of pentavalent V, the gap in r²SCAN was from 13% narrower than the measured one to 30% wider, and more often wider."], "values": {"r²SCAN_gap_without_the_coupling_eV": 3.0, "r²SCAN_gap_with_the_coupling_eV": 3.0, "valence_top_at": "Γ", "conduction_bottom_at": "near k = (0.09, 0.46, 1.01)", "valence_spin_splitting_meV": 0, "valence_spin_splitting_coefficient_α_eV_Å": "under 0.05", "conduction_spin_splitting_meV": 7, "conduction_spin_splitting_coefficient_α_eV_Å": 0.06}, "structure": {"cell": {"a": 9.192, "c": 23.598}, "sites": [["Sn", "6a", 0, 0, 0.0003], ["Ta", "6a", 0, 0, 0.2175], ["V", "18b", 0.0515, 0.3867, 0.2743], ["O", "18b", 0.032, 0.1904, 0.2616], ["O", "18b", 0.0389, 0.1976, 0.5501], ["O", "18b", 0.171, 0.473, 0.6177], ["O", "18b", 0.1777, 0.4791, 0.3315]], "relaxed_in": "r²SCAN", "starting_structure": "a guess, made by putting other elements into another crystal's structure, and relaxing or resizing it with learned potentials"}, "ground_state": {"method": "r²SCAN", "program": "dft", "energy_above_hull_meV_per_atom": 0, "magnetic_order": "none"}, "notes_on_the_results": {"notes": ["Without the coupling, neither edge is a threefold level that lies clear of the other bands, so no split-off energy is given.", "Spins at the valence edge: the band's two branches lie within 1 meV of each other. Near Γ they have no splitting that is linear in k, or one with a coefficient under 0.05 eV Å. The fit gives about 0.011, which is too small to be resolved here.", "Spins at the conduction edge: the band's two branches lie 6.9 meV apart. The edge lies 0.059 Å⁻¹ from the zone-boundary point k = (0, 0.5, 1), where time reversal makes them meet, and under 1 meV lower than the band there. Near that point they part by 2αk, with a linear coefficient α of 0.06 eV Å along [1 0 0] and next to nothing across it. The spins keep mostly to one axis, roughly along [1 2 0]. Their component along it makes up 95% of their squared length, with each direction of k weighted by its splitting squared. The points that are equivalent to it, or nearly, have other axes, and over them all the share is 50%. Rashba's pattern makes up 31% of the spins' squared length, with the same weights."]}, "run_times": {"this_property": ["r²SCAN+SOC single point with band energies (34 atoms, 16 k-points, with a search for the band edges over many further k-points): 1.9 min on 16 vCPUs (AMD EPYC)."]}}